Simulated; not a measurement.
{"formula": "TlBiCl4", "space_group": "C2/c", "property": "effective masses", "method": {"name": "r²SCAN+rVV10 without spin–orbit coupling or phonons, as the bare bands' conductivity masses, averaged over each edge's carriers at 300 K", "program": "The DFT code and BoltzTraP2 26.3.1", "known_error": "Without spin–orbit coupling, masses in compounds of Tl, Pb, Bi, Po or At can be far off, and in our tests on two lead chalcogenides were about four times the measured ones or more."}, "notes": ["A carrier's mass is the harmonic mean over directions.", "The distance to the next band is the least at one k-point, among the states within 0.1 eV of the edge.", "Spin–orbit coupling on its heavy atoms can change the masses markedly.", "Coordinates of k are in the reciprocal axes of the conventional cell.", "The remaining notes are on the crystal's structure and ground state.", "Without spin–orbit coupling, the gap in r²SCAN+rVV10 of a compound of Pb, Bi or Po can be far wider than the real one, as it is in PbTe and Bi₂Te₃.", "With spin–orbit coupling a gap in r²SCAN+rVV10 is usually too narrow, so it needn't be nearer the real one than the gap without."], "caution": "The crystal's structure or ground state is in some doubt; see the notes after the results.", "structure": {"cell": {"a": 7.14, "b": 18.545, "c": 6.088, "beta": 104.69}, "sites": [["Tl", "4e", 0, 0.1849, 0.25], ["Bi", "4e", 0, 0.4268, 0.25], ["Cl", "8f", 0.2249, 0.451, 0.6758], ["Cl", "8f", 0.2413, 0.3276, 0.1872]], "relaxed_in": "r²SCAN+rVV10", "starting_structure": "a calculated one from the Open Quantum Materials Database"}, "values": {"electron_mass_mₑ": 1.6, "electron_masses_by_direction_mₑ": {"at 5° from a": 1.1, "along b": 1.5, "at 5° from the normal to the ab plane": 2.7}, "electron_density_of_states_mass_mₑ": 2.6, "effective_density_of_conduction_states_at_300_K_per_cm3": 1e+20, "conduction_bottom_at": "near k = (0.38, 1, 0.05)", "distance_to_the_next_conduction_band_eV": 0.03, "hole_mass_mₑ": 1.8, "hole_masses_by_direction_mₑ": {"at 3° from the normal to the ab plane": 1.1, "along b": 1.6, "at 3° from a": 5.7}, "hole_density_of_states_mass_mₑ": 2.3, "effective_density_of_valence_states_at_300_K_per_cm3": 9e+19, "valence_top_at": "Γ", "distance_to_the_next_valence_band_eV": 0.21}, "ground_state": {"method": "r²SCAN+rVV10", "program": "dft", "energy_above_hull_meV_per_atom": 64, "magnetic_order": "none"}, "notes_on_the_results": {"notes": ["The remaining notes are on the crystal's structure and ground state.", "The crystal's relaxation moved far from the starting structure."]}, "run_times": {"this_property": ["r²SCAN+rVV10 single point with band energies, 6 runs (12 atoms, 32 k-points): from 11 s (bands at 30 k-points) to 29 s (bands at 320 k-points) on 16 vCPUs (Intel Xeon), summing to 1.9 min.", "r²SCAN+rVV10 single point with band energies (12 atoms, 32 k-points, bands at 1 k-point): 8 s on 4 vCPUs (Intel Xeon).", "BoltzTraP2, band interpolation and Boltzmann transport (12 atoms, 7 bands, 566 irreducible k-points): 18 s on 4 vCPUs (Intel Xeon).", "Together these used 32 vCPU-minutes."]}}